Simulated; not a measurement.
{"formula": "Ba2Eu2BiSbO", "space_group": "I4mm", "property": "orbital make-up of the electronic states", "method": {"name": "r²SCAN+rVV10, with Löwdin's projections of the states", "program": "our DFT code", "known_error": "In our tests on 61 crystals, our DFT code and VASP agreed within 0.05 eV on a centre and 1 point on a share nine times in ten, but another choice of orbitals often changes a share by 10 to 60% of itself, and typically moves a centre by 0.1 eV, or by 0.3 for an early metal's d and 0.7 for a metal's p."}, "notes": ["Our DFT code projects the states on free atoms' orbitals, made orthogonal by Löwdin's method, and our own script averages over energy, so counts and shares are approximate.", "A shell's centre is the mean energy of the middle 80% of its filled states, over all its element's atoms, and its marks are the means around their 10% and 90% points. Its count includes its share of the bonds, so a formally empty shell has one too.", "What a shell has below the lowest energy that is counted, as in the 2s bands of N, O and F, is left out, so its count can be short.", "Energies are from the Fermi level, and states are counted down to −12 eV, or −17 for Ba 5p, Bi 6s and Sb 5s. A shell may have gaps between its marks, so its centre is a mean and needn't be a level. Weight in a distant band can pull a mark far out, and the centre too.", "Densities of states are of both spins, and are converged to about 5%, except beside narrow peaks and in dips. Those at the Fermi level are averaged over about 0.1 eV, so beside a steep edge they take in its tail.", "The rest of the states lies in shells that aren't named, such as most elements' outer s, or in no orbital, as between the atoms. Most metals' empty p shells aren't projected on, so their neighbours' counts and shares take in part of that weight.", "The empty d shell of Ba is projected on for the shares, and not for the counts.", "The d shells of Ba and Eu are wide enough to take in part of the neighbours' states, so their weight in the filled states and at the Fermi level can be too high.", "The remaining notes are on the crystal's structure and ground state.", "r²SCAN can make the volume of a compound of divalent Eu 5% too small."], "caution": "Some of these results are doubtful; see the notes after them.", "values": {"filled_shells": {"Ba 5p": {"electrons_per_atom": 5.9, "centre_eV": -14.39, "lower_mark_eV": -14.5, "upper_mark_eV": -14.2}, "Eu 5d": {"electrons_per_atom": 1.3, "centre_eV": -3.3, "lower_mark_eV": -8.2, "upper_mark_eV": -1.2}, "Eu 4f": {"electrons_per_atom": 6.9, "centre_eV": -0.32, "lower_mark_eV": -0.4, "upper_mark_eV": -0.2}, "Bi 6s": {"electrons_per_atom": 1.7, "centre_eV": -10.64, "lower_mark_eV": -10.9, "upper_mark_eV": -10.4}, "Bi 6p": {"electrons_per_atom": 4.3, "centre_eV": -2.13, "lower_mark_eV": -2.9, "upper_mark_eV": -1.5}, "Sb 5s": {"electrons_per_atom": 1.6, "centre_eV": -9.07, "lower_mark_eV": -9.2, "upper_mark_eV": -8.7}, "Sb 5p": {"electrons_per_atom": 4.4, "centre_eV": -2.24, "lower_mark_eV": -3.0, "upper_mark_eV": -1.6}, "O 2p": {"electrons_per_atom": 4.9, "centre_eV": -4.31, "lower_mark_eV": -4.9, "upper_mark_eV": -3.6}}, "states_at_the_fermi_level_per_eV_per_atom": 0.081, "mean_states_per_eV_per_atom_in_ranges_from_the_fermi_level": {"−1.5 to 0 eV": 1.39, "−0.3 to 0 eV": 2.8, "0 to 0.3 eV": 0.064, "0 to 1.5 eV": 0.57}, "shares_at_the_fermi_level_percent": {"Eu 4f": 77, "Ba 5d": 10, "Eu 5d": 9, "O 2p": 2, "Bi 6p": 1, "Sb 5p": 1, "the rest": 1}, "states_at_the_fermi_level_per_eV_per_atom_of_its_element": {"Ba 5d": 0.028, "Eu 5d": 0.026, "Eu 4f": 0.22, "Bi 6s": 0.0, "Bi 6p": 0.005, "Sb 5s": 0.0, "Sb 5p": 0.005, "O 2p": 0.009}}, "structure": {"cell": {"a": 5.007, "c": 17.887}, "sites": [["Ba", "2a", 0, 0, 0], ["Ba", "2a", 0, 0, 0.3342], ["Eu", "4b", 0, 0.5, 0.1642], ["Bi", "2a", 0, 0, 0.7962], ["Sb", "2a", 0, 0, 0.5365], ["O", "2a", 0, 0, 0.163]], "relaxed_in": "r²SCAN+rVV10", "starting_structure": "a calculated one from the Open Quantum Materials Database"}, "ground_state": {"method": "r²SCAN+rVV10", "program": "our DFT code", "energy_above_hull_meV_per_atom": 0, "magnetic_order": "ferromagnetic", "kind_of_order_is_decided_in_this_method": false}, "notes_on_the_results": {"notes": ["Averaged over about 0.1 eV, the curve that gives the ranges' means has 0.168 at its own Fermi level, so the figures at the Fermi level depend much on how the states are smeared and sampled.", "Within 1.5 eV of the Fermi level the density of states, per eV and atom and averaged over about 0.1 eV, is highest (6.85) at −0.35 eV. It stays above half of that from −0.47 to −0.18 eV. Unaveraged, it is under 0.002, as in a gap or a very light band, from about −0.96 to −0.51 eV.", "These states are calculated without spin–orbit coupling, which would split Ba 5p, Bi 6p, Eu 4f and Sb 5p.", "The remaining notes are on the crystal's structure and ground state.", "The magnetic order is undecided, since the lowest states are too close to rank with confidence.", "r²SCAN puts europium's filled 4f states too high, which often closes a gap, and then makes its magnetic order unreliable. In that functional the crystal's electrons nearly fill whole bands, so the real one may well be a semiconductor.", "Spin–orbit coupling takes the ground state's density of states at the Fermi level from 0.08 to 0.69 per eV per atom. So large a change may come from a sharp peak, and is then unreliable.", "r²SCAN+rVV10 can choose the wrong magnetic order in a metal."]}, "run_times": {"this_property": ["Our DFT code, r²SCAN+rVV10 single point with density of states, 2 runs (7 atoms, 8×8×8 k-mesh, 14×14×14 k-mesh for the density of states, spin-polarised): 2.7 to 3.1 min each on 16 vCPUs (Intel Xeon).", "Of these, the runs added for the analysis of the shells (methods run: r²SCAN+rVV10) used 43 vCPU-minutes.", "Of these, the runs added for the analysis of the Fermi level (methods run: r²SCAN+rVV10) used 49 vCPU-minutes.", "A calculation may also rest on runs that weren't added for it."]}}